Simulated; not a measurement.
{"formula": "SrCaSe2", "space_group": "P4/mmm", "property": "band gap under pressure", "method": {"name": "r²SCAN+rVV10, from cells of slightly less and more volume with the shape and atoms relaxed, at 0 K", "program": "dft", "known_error": "In our tests of r²SCAN on nine mostly stiff crystals without moments, the gap's dE/d ln V was on average 1.0 eV from the measured one and its dE/dP 7 meV per GPa, though a soft crystal's error per GPa can be many times that."}, "notes": ["The remaining notes are on the crystal's structure and ground state.", "The gap in r²SCAN+rVV10 is typically 20 to 30% too narrow, by our tests."], "caution": "The crystal's structure or ground state is in some doubt; see the notes after the results.", "values": {"gap_slope_with_pressure_meV_per_GPa": -44.3, "gap_slope_with_log_volume_eV": 2.2, "least_direct_gap_slope_with_log_volume_eV": 2.2, "hydrostatic_bulk_modulus_GPa": 49.8}, "structure": {"cell": {"a": 4.307, "c": 6.087}, "sites": [["Sr", "1a", 0, 0, 0], ["Ca", "1d", 0.5, 0.5, 0.5], ["Se", "1b", 0, 0, 0.5], ["Se", "1c", 0.5, 0.5, 0]], "relaxed_in": "r²SCAN+rVV10", "starting_structure": "a calculated one from the Alexandria database"}, "ground_state": {"method": "r²SCAN+rVV10", "program": "dft", "energy_above_hull_meV_per_atom": 28, "band_gap_eV": 2.52, "magnetic_order": "none"}, "notes_on_the_results": {"notes": ["With 2% less and more volume (steps of 0.02 in ln V), and the shape and atoms relaxed, the pressure changes by +1.04 and −0.95 GPa, which is a bulk modulus of 49.8 GPa. Each 1% of volume changes a by 0.33% and c by 0.33%.", "The r²SCAN+rVV10 gap changes by −46 meV when squeezed and by +42 meV when stretched, so dE/d ln V is 2.20 eV and dE/dP is −44.3 meV per GPa.", "The gap stays direct, so the least direct gap has nearly the same slope.", "The remaining notes are on the crystal's structure and ground state.", "Another structure of this formula, one from Alexandria in space group R-3m, lies 18 meV per atom below the crystal."]}, "run_times": {"this_property": ["r²SCAN+rVV10 relaxation in a fixed cell, 5 runs (4 atoms, 360 k-points, 1 step): 10 to 15 s each on 4 vCPUs (Intel Xeon), summing to 67 s.", "r²SCAN+rVV10 single point with band energies, 3 runs (4 atoms, bands at 42 k-points): from 8 s (96 k-points) to 8 s (72 k-points) on 4 vCPUs (Intel Xeon), summing to 24 s.", "Together these used 6.1 vCPU-minutes."]}}